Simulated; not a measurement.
{"series": "Loss of OH from MF2(OH)2 as a radical, in the gas", "what_changes": "the central atom, M", "about": "These values are gathered from the members' own records, and the series may have further members that aren't given here. A pair of members is compared in the methods that have both. The methods disagree on it if two put it in opposite orders, each by more than any stated margin, and it's otherwise too close to tell if one is within that margin. Signs are counted likewise. A percentage is null where the mean size is within the margin. Agreement between methods doesn't show that they're right.", "quantities": [{"quantity": "the reaction's enthalpy at 298 K, in kJ/mol", "methods_and_checks": [{"for": ["TiF2(OH)2", "ZrF2(OH)2", "HfF2(OH)2"], "about": "Single points, in Gaussian bases, on PBE0-D3(BJ) structures, with shared vibrational and spin–orbit terms. CCSD(T) is in a triple-zeta basis, with MP2's correction to quadruple zeta. A member may never have been made. The check that follows covers only the members that are marked as within it. On 30 measured transition metals' bond enthalpies (nearly all to F, Cl or methyl, and none of them to Zr or Hf), ωB97M-V is off by a mean of 18 kJ/mol (4.8%), and passes the marks that were set beforehand."}, {"for": ["SiF2(OH)2", "GeF2(OH)2", "SnF2(OH)2"], "about": "Single points, in Gaussian bases, on PBE0-D3(BJ) structures, with shared vibrational and spin–orbit terms. CCSD(T) is in a triple-zeta basis, with MP2's correction to quadruple zeta. A member may never have been made. The check that follows covers only the members that are marked as within it. On 36 measured main-group bond enthalpies (nearly all to H, halogens or alkyls, and none of them to Ga or In), ωB97M-V is off by a mean of 10 kJ/mol (3.1%), and passes the marks that were set beforehand."}], "members": [{"member": "TiF2(OH)2", "ωB97M-V": 428.5, "PBE0-D3(BJ)": 431.0, "r²SCAN-D4": 460.4, "ωB97M(2)": 442.1, "CCSD(T)": 442.8}, {"member": "ZrF2(OH)2", "ωB97M-V": 533.3, "PBE0-D3(BJ)": 518.5, "r²SCAN-D4": 520.6, "ωB97M(2)": 532.8, "CCSD(T)": 533.7}, {"member": "HfF2(OH)2", "ωB97M-V": 550.8, "PBE0-D3(BJ)": 532.8, "r²SCAN-D4": 536.4, "ωB97M(2)": 549.2, "CCSD(T)": 557.3}, {"member": "SiF2(OH)2", "ωB97M-V": 579.8, "PBE0-D3(BJ)": 553.6, "r²SCAN-D4": 552.9, "ωB97M(2)": 577.5, "CCSD(T)": 581.2}, {"member": "GeF2(OH)2", "ωB97M-V": 428.4, "PBE0-D3(BJ)": 418.9, "r²SCAN-D4": 415.3, "ωB97M(2)": 440.2, "CCSD(T)": 447.0}, {"member": "SnF2(OH)2", "ωB97M-V": 360.2, "PBE0-D3(BJ)": 347.5, "r²SCAN-D4": 344.8, "ωB97M(2)": 368.9, "CCSD(T)": 370.5}], "agreement": {"margin": 4.0, "all methods": {"on_each_member's_sign": {"agree": 6, "disagree": 0}, "on_each_pair's_order": {"agree": 14, "disagree": 1}}, "PBE0-D3(BJ) against ωB97M-V": {"on_each_member's_sign": {"agree": 6, "disagree": 0}, "on_each_pair's_order": {"agree": 14, "disagree": 0, "too_close_to_tell": 1}, "mean_difference": -13.1, "mean_absolute_difference_as_percent_of_the_mean_size": 2.9, "mean_absolute_difference_in_changes_between_members_as_percent_of_their_mean_size": 10.9}, "r²SCAN-D4 against ωB97M-V": {"on_each_member's_sign": {"agree": 6, "disagree": 0}, "on_each_pair's_order": {"agree": 14, "disagree": 0, "too_close_to_tell": 1}, "mean_difference": -8.43, "mean_absolute_difference_as_percent_of_the_mean_size": 4.0, "mean_absolute_difference_in_changes_between_members_as_percent_of_their_mean_size": 19.3}, "ωB97M(2) against ωB97M-V": {"on_each_member's_sign": {"agree": 6, "disagree": 0}, "on_each_pair's_order": {"agree": 14, "disagree": 0, "too_close_to_tell": 1}, "mean_difference": 4.95, "mean_absolute_difference_as_percent_of_the_mean_size": 1.3, "mean_absolute_difference_in_changes_between_members_as_percent_of_their_mean_size": 8.2}, "CCSD(T) against ωB97M-V": {"on_each_member's_sign": {"agree": 6, "disagree": 0}, "on_each_pair's_order": {"agree": 14, "disagree": 0, "too_close_to_tell": 1}, "mean_difference": 8.58, "mean_absolute_difference_as_percent_of_the_mean_size": 1.8, "mean_absolute_difference_in_changes_between_members_as_percent_of_their_mean_size": 8.5}}}, {"quantity": "the length of the bond that breaks, in Å", "methods_and_checks": ["Relaxed in PBE0-D3(BJ), in the DFT code. On 33 measured gas-phase bond lengths, PBE0-D3(BJ) is off by a mean of 0.009 Å (0.5%), and passes the marks that were set beforehand."], "members": [{"member": "TiF2(OH)2", "PBE0-D3(BJ)": 1.781}, {"member": "ZrF2(OH)2", "PBE0-D3(BJ)": 1.908}, {"member": "HfF2(OH)2", "PBE0-D3(BJ)": 1.9}, {"member": "SiF2(OH)2", "PBE0-D3(BJ)": 1.616}, {"member": "GeF2(OH)2", "PBE0-D3(BJ)": 1.727}, {"member": "SnF2(OH)2", "PBE0-D3(BJ)": 1.924}]}]}